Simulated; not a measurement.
{"material": "amorphous SiO₂/largely crystalline HfO₂ with an oxide layer of 75% Li and 25% Pr", "family": "dipole layers between amorphous silica and largely crystalline hafnia", "design": {"dopant": "Pr", "codopant": "Li", "share": 75}, "added_cations_1e14_per_cm2": {"Li": 5.44, "Pr": 1.81}, "method": "Learned potentials made this structure. NEP89 quenched the two films, and PET-MAD relaxed them, and then, with every mass set to 25 u, melted the middle of the stack at 5000 K, held it at 3200 K for 4.5 ps, cooled it to 1400 K in 9 ps and then to 100 K, and relaxed it. r²SCAN in our DFT code at 500 eV (PAW, Γ point, dipole correction) then relaxed it for up to 12 steps, towards 0.12 eV/Å. Atoms tagged 0 stayed where the potentials put them, and those tagged 2 moved as one body. The undoped stacks' and crystalline oxides' values were calculated beforehand in our DFT code, with the same PAW files. A threshold shift is the vacuum step of a blank, which is the same stack with a layer of HfO₂, less this stack's. The learned potential is poor for open 4f shells, so it melted La in place of Pr, and only the DFT relaxation tells the two apart. There Pr is trivalent, with its 4f electrons held in the core, so their levels are left out of the gap.", "check_against_measurements": "This method missed its check: for six elements, differences between mean shifts were 0.32 V off, where 0.25 was allowed and predicting no change gives 0.44. That supports a large change's direction, and not its size. The other quantities are unchecked. No measured shift was compared for Li. No measured shift was compared for Pr.", "limits": "There is no silicon channel, gate metal or fixed charge, and the layer was put at the interface by hand. The potentials have no explicit long-range electrostatics. PET-MAD's energies favour large dipoles more than r²SCAN's do, so it probably exaggerates differences between layers. The slab's free faces can set its gap. The melt's height is fixed by an assumed volume for each oxide, which the added thickness mostly repeats.", "note": "This is one small glass. Its step scatters from glass to glass by 0.6 to 1.2 V, depending on the layer, so only the mean of many is a prediction. A state's shares are as our DFT code divides it among the atoms, and another division would give other shares.", "caution": "Some of these results are doubtful; see the notes after them.", "zero_of_the_shifts": "The blank only adds HfO₂ to HfO₂, which should shift nothing, yet its vacuum step lies 0.26 ± 0.05 V from that of the stack with no layer, for an unknown cause. So the zero of these shifts is unsure by about that much, and those from the blank were mostly more negative than the measured ones.", "threshold_shift_of_all_cells_V": {"mean": -0.906, "standard_error": 0.068, "cells": 128, "mean_from_the_stack_with_no_layer": -0.641}, "r2SCAN": {"vacuum_step_hafnia_less_silica_eV": 0.256, "slab_gap_eV": 3.775, "highest_filled_state_shares": {"Si": 0.0, "O": 0.95, "Hf": 0.05, "Li": 0.0, "Pr": 0.0}, "lowest_empty_state_shares": {"Si": 0.28, "O": 0.65, "Hf": 0.01, "Li": 0.03, "Pr": 0.03}, "threshold_shift_V": -1.661, "largest_force_left_eV_per_angstrom": 0.104, "dopants": {"Li": {"effective_coordination_number": 3.18, "oxygen_bond_angstrom": 1.919, "share_of_its_oxygens_on_Si": 0.33, "share_of_its_oxygens_on_Hf": 0.89}, "Pr": {"effective_coordination_number": 5.16, "oxygen_bond_angstrom": 2.403, "share_of_its_oxygens_on_Si": 0.64, "share_of_its_oxygens_on_Hf": 0.45}}, "Si_O_Si_bridges": 40, "oxygens_on_one_Si": 16, "O_O_bonds": 0}, "structure_from_the_learned_potentials": {"cell_angstrom": [10.5, 10.5, 28.0], "elements": "Si O Si O O Si Si O Si O O O O Si O Si O O O O Si O Si O O Si Si Si O O O O Si O O Si O O O Si O O O Si O Si O O O O O O O Si Si O O O O O O O Si Si Si O Si O O Si O O O Hf O O O Hf Hf O Hf O O O O O O O O O O Hf O O O Hf O O O Hf O O O O O Hf O O O Hf O Hf O Hf Hf O Hf O O O O O Hf Hf O Hf Hf O O O Hf O Hf Hf O O Hf O O O Hf O Hf Hf Li Pr O O Li Li O O Li O Li Li Pr O", "tags": "00001100011011111111101000011110101011010100110101001100111000000000110012211121221212212221111111212211222122122122121112221111221221122122211111111111111111", "positions_angstrom": [[4.75, 7.036, 8.771], [2.42, 5.132, 6.025], [0.911, 1.338, 6.29], [9.968, 1.146, 5.521], [6.191, 4.449, 9.779], [7.25, 5.593, 9.358], [4.015, 5.354, 6.403], [6.361, 6.863, 8.981], [9.177, 10.267, 5.954], [10.266, 7.926, 9.989], [10.496, 7.777, 15.035], [8.077, 5.046, 8.124], [2.293, 9.542, 13.888], [1.988, 10.267, 12.461], [8.329, 5.908, 10.523], [0.797, 6.423, 15.443], [2.772, 4.179, 10.637], [4.523, 7.643, 17.962], [4.549, 0.196, 9.42], [2.17, 8.969, 9.21], [1.568, 4.67, 9.583], [4.184, 5.686, 8.012], [3.585, 9.384, 9.92], [8.884, 2.545, 8.236], [4.571, 6.675, 5.615], [6.017, 2.934, 6.378], [1.333, 4.062, 6.619], [6.573, 3.188, 10.695], [6.455, 1.842, 16.173], [9.777, 5.27, 12.559], [3.099, 9.707, 11.44], [9.097, 10.41, 7.594], [2.362, 2.26, 13.935], [2.568, 8.235, 5.634], [5.506, 4.401, 14.93], [8.727, 3.839, 7.263], [8.458, 9.271, 11.477], [6.675, 1.673, 10.066], [7.56, 3.459, 6.173], [2.472, 3.874, 17.456], [10.188, 4.301, 6.625], [8.06, 3.495, 11.313], [1.618, 2.688, 5.784], [0.97, 7.788, 8.987], [1.628, 6.267, 9.238], [9.361, 0.125, 11.572], [4.386, 8.223, 7.711], [0.386, 10.058, 12.11], [6.209, 0.022, 7.63], [9.628, 0.746, 10.048], [0.701, 8.116, 7.452], [10.209, 9.089, 5.434], [2.352, 1.326, 12.607], [3.844, 4.119, 11.885], [6.171, 10.5, 6.0], [0.667, 1.459, 7.89], [0.055, 4.304, 10.197], [5.254, 3.15, 11.709], [4.332, 7.888, 10.095], [5.818, 1.536, 5.538], [7.659, 10.104, 5.424], [1.819, 3.884, 8.14], [4.148, 8.184, 6.088], [5.887, 1.155, 8.74], [1.2, 8.951, 6.148], [4.926, 4.071, 5.985], [9.696, 1.158, 8.48], [5.078, 9.391, 5.499], [4.288, 5.559, 12.416], [9.269, 4.676, 11.192], [1.77, 10.483, 6.16], [5.759, 2.565, 7.949], [4.496, 7.446, 14.665], [4.368, 2.571, 22.152], [0.368, 9.575, 20.563], [9.72, 4.394, 18.606], [1.187, 3.019, 16.897], [5.48, 9.503, 18.318], [7.034, 7.821, 21.049], [1.505, 6.447, 16.895], [4.371, 6.07, 22.151], [3.225, 0.822, 22.574], [3.391, 4.642, 16.346], [5.667, 7.82, 22.521], [9.571, 7.686, 17.876], [0.37, 6.073, 20.563], [5.619, 9.574, 20.565], [1.379, 7.877, 19.023], [0.415, 4.321, 22.518], [8.144, 2.571, 20.76], [8.147, 6.071, 20.758], [9.907, 3.442, 15.285], [6.906, 7.96, 19.004], [0.83, 2.644, 14.194], [5.989, 4.377, 18.098], [6.009, 6.422, 18.179], [9.184, 2.309, 16.767], [9.387, 0.719, 18.754], [8.475, 4.321, 22.571], [0.216, 6.136, 18.464], [5.616, 2.572, 20.565], [3.227, 7.822, 22.573], [9.443, 9.902, 16.544], [3.613, 2.695, 17.771], [0.365, 2.57, 20.561], [9.62, 2.57, 22.148], [3.224, 4.322, 22.576], [1.428, 0.966, 18.798], [5.666, 4.32, 22.521], [9.623, 9.57, 22.152], [7.162, 6.546, 16.56], [9.619, 6.07, 22.148], [0.418, 0.822, 22.52], [5.254, 3.379, 16.614], [1.783, 4.321, 21.047], [2.897, 9.572, 20.761], [2.847, 0.709, 17.222], [5.619, 6.071, 20.564], [4.292, 9.931, 16.459], [8.179, 3.554, 14.454], [1.915, 4.521, 18.832], [8.477, 0.823, 22.576], [4.37, 9.572, 22.15], [7.033, 0.821, 21.05], [8.078, 8.05, 14.118], [0.148, 9.513, 18.349], [8.374, 8.118, 16.083], [5.684, 10.287, 13.662], [2.894, 2.572, 20.762], [2.897, 6.07, 20.761], [4.244, 9.387, 14.587], [5.667, 0.823, 22.523], [1.783, 0.821, 21.046], [3.862, 5.626, 14.404], [3.146, 1.616, 15.208], [8.145, 9.572, 20.767], [1.785, 7.821, 21.047], [4.023, 0.317, 18.741], [8.476, 7.818, 22.575], [0.417, 7.823, 22.519], [7.032, 4.321, 21.047], [10.083, 5.353, 15.705], [7.943, 0.701, 17.248], [10.379, 2.497, 18.495], [7.271, 5.233, 15.056], [6.788, 1.951, 13.73], [8.66, 1.042, 12.677], [1.872, 6.031, 14.311], [8.594, 8.544, 9.753], [2.663, 7.829, 17.619], [1.603, 9.645, 16.954], [6.929, 9.46, 16.728], [4.347, 2.035, 19.35], [3.203, 3.558, 13.319], [7.146, 9.244, 12.998], [0.691, 9.487, 15.345], [9.802, 7.59, 12.64], [6.754, 0.622, 18.843]]}, "structure_after_r2SCAN": {"cell_angstrom": [10.5, 10.5, 28.0], "elements": "Si O Si O O Si Si O Si O O O O Si O Si O O O O Si O Si O O Si Si Si O O O O Si O O Si O O O Si O O O Si O Si O O O O O O O Si Si O O O O O O O Si Si Si O Si O O Si O O O Hf O O O Hf Hf O Hf O O O O O O O O O O Hf O O O Hf O O O Hf O O O O O Hf O O O Hf O Hf O Hf Hf O Hf O O O O O Hf Hf O Hf Hf O O O Hf O Hf Hf O O Hf O O O Hf O Hf Hf Li Pr O O Li Li O O Li O Li Li Pr O", "tags": "00001100011011111111101000011110101011010100110101001100111000000000110012211121221212212221111111212211222122122122121112221111221221122122211111111111111111", "positions_angstrom": [[4.75, 7.036, 8.771], [2.42, 5.132, 6.025], [0.911, 1.338, 6.29], [9.968, 1.146, 5.521], [6.218, 4.45, 9.74], [7.27, 5.613, 9.362], [4.015, 5.354, 6.403], [6.361, 6.863, 8.981], [9.177, 10.267, 5.954], [10.261, 7.944, 9.974], [10.703, 8.1, 14.75], [8.077, 5.046, 8.124], [2.399, 9.79, 13.818], [2.035, 10.421, 12.381], [8.355, 5.92, 10.515], [1.015, 6.762, 15.197], [2.832, 4.212, 10.551], [4.736, 8.006, 17.806], [4.55, 0.22, 9.389], [2.17, 8.973, 9.186], [1.584, 4.68, 9.568], [4.184, 5.686, 8.012], [3.589, 9.402, 9.886], [8.884, 2.545, 8.236], [4.571, 6.675, 5.615], [6.017, 2.934, 6.378], [1.333, 4.062, 6.619], [6.623, 3.193, 10.64], [6.644, 2.177, 15.977], [9.881, 5.331, 12.502], [3.118, 9.773, 11.385], [9.097, 10.41, 7.594], [2.401, 2.431, 13.738], [2.568, 8.235, 5.634], [5.703, 4.684, 14.667], [8.727, 3.839, 7.263], [8.505, 9.381, 11.425], [6.721, 1.671, 10.032], [7.56, 3.459, 6.173], [2.725, 4.234, 17.19], [10.188, 4.301, 6.625], [8.1, 3.514, 11.275], [1.618, 2.688, 5.784], [0.97, 7.788, 8.987], [1.628, 6.277, 9.218], [9.411, 0.218, 11.577], [4.386, 8.223, 7.711], [0.438, 10.138, 12.061], [6.209, 0.022, 7.63], [9.661, 0.803, 10.039], [0.701, 8.116, 7.452], [10.209, 9.089, 5.434], [2.368, 1.496, 12.396], [3.936, 4.205, 11.771], [6.171, 10.5, 6.0], [0.667, 1.459, 7.89], [0.078, 4.304, 10.165], [5.312, 3.168, 11.656], [4.327, 7.908, 10.078], [5.818, 1.536, 5.538], [7.659, 10.104, 5.424], [1.819, 3.884, 8.14], [4.148, 8.184, 6.088], [5.887, 1.155, 8.74], [1.2, 8.951, 6.148], [4.926, 4.071, 5.985], [9.696, 1.158, 8.48], [5.078, 9.391, 5.499], [4.443, 5.66, 12.173], [9.316, 4.703, 11.175], [1.77, 10.483, 6.16], [5.759, 2.565, 7.949], [4.671, 7.718, 14.395], [4.642, 2.935, 21.893], [0.642, 9.939, 20.305], [9.993, 4.744, 18.385], [1.429, 3.42, 16.629], [5.727, 9.865, 18.084], [7.308, 8.185, 20.79], [1.762, 6.833, 16.619], [4.645, 6.434, 21.892], [3.499, 1.186, 22.315], [3.664, 5.036, 16.124], [5.941, 8.184, 22.263], [9.808, 8.009, 17.645], [0.644, 6.437, 20.305], [5.892, 9.938, 20.307], [1.629, 8.221, 18.769], [0.689, 4.685, 22.26], [8.418, 2.935, 20.502], [8.42, 6.435, 20.5], [10.046, 3.82, 15.043], [7.173, 8.319, 18.741], [0.879, 2.832, 13.985], [6.274, 4.718, 17.939], [6.206, 6.776, 18.029], [9.397, 2.686, 16.549], [9.658, 1.066, 18.505], [8.748, 4.685, 22.313], [0.492, 6.478, 18.211], [5.89, 2.936, 20.306], [3.5, 8.186, 22.314], [9.67, 10.213, 16.306], [3.867, 3.051, 17.477], [0.639, 2.934, 20.302], [9.894, 2.934, 21.89], [3.498, 4.686, 22.318], [1.697, 1.352, 18.546], [5.94, 4.684, 22.262], [9.897, 9.934, 21.893], [7.33, 6.861, 16.379], [9.893, 6.434, 21.89], [0.692, 1.186, 22.262], [5.541, 3.776, 16.434], [2.057, 4.685, 20.789], [3.17, 9.936, 20.503], [3.084, 1.032, 17.006], [5.893, 6.435, 20.305], [4.508, 10.2, 16.256], [8.308, 3.896, 14.28], [2.201, 4.893, 18.571], [8.751, 1.187, 22.317], [4.644, 9.936, 21.892], [7.307, 1.185, 20.792], [8.164, 8.143, 13.98], [0.38, 9.838, 18.111], [8.553, 8.409, 15.92], [5.807, 10.56, 13.481], [3.168, 2.936, 20.504], [3.171, 6.434, 20.503], [4.381, 9.661, 14.404], [5.94, 1.187, 22.264], [2.057, 1.185, 20.788], [4.051, 5.899, 14.168], [3.217, 1.775, 14.97], [8.419, 9.936, 20.509], [2.059, 8.185, 20.789], [4.305, 0.711, 18.504], [8.75, 8.182, 22.316], [0.691, 8.187, 22.261], [7.306, 4.685, 20.789], [10.286, 5.723, 15.511], [8.211, 1.043, 17.016], [10.642, 2.854, 18.245], [7.432, 5.651, 14.764], [6.897, 2.218, 13.638], [8.745, 1.155, 12.671], [2.049, 6.296, 14.047], [8.658, 8.736, 9.697], [2.897, 8.209, 17.361], [1.828, 9.973, 16.744], [7.157, 9.811, 16.48], [4.594, 2.436, 19.102], [3.274, 3.728, 13.193], [7.234, 9.424, 12.928], [0.854, 9.814, 15.157], [9.855, 7.681, 12.524], [7.033, 0.97, 18.598]]}, "notes_on_the_results": {"known_limit": "Where our DFT code holds a lanthanide's 4f shell in the core, it uses pslibrary's PAW files with an added f projector. That projector was set by agreement with VASP, so a repeat in VASP isn't wholly independent. "}, "run_times": ["melt and quench of 2 cells with the learned potential PET-MAD, 64 runs (158 atoms): 2,025 to 6,160 s each on 4 vCPUs (AMD EPYC, Intel Xeon).", "r²SCAN relaxation in our DFT code, 128 runs (158 atoms): 114 to 981 s each on 16 vCPUs (AMD EPYC, Intel Xeon).", "HSE06 single point in our DFT code, 4 runs (158 atoms): 711 to 928 s each on 16 vCPUs (Intel Xeon)."]}